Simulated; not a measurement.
{"material": "amorphous SiO₂/largely crystalline HfO₂ with an oxide layer of 75% Y and 25% Lu", "family": "dipole layers between amorphous silica and largely crystalline hafnia", "design": {"dopant": "Y", "codopant": "Lu", "share": 25}, "added_cations_1e14_per_cm2": {"Lu": 1.81, "Y": 5.44}, "method": "Learned potentials made this structure. NEP89 quenched the two films, and PET-MAD relaxed them, and then, with every mass set to 25 u, melted the middle of the stack at 5000 K, held it at 3200 K for 4.5 ps, cooled it to 1400 K in 9 ps and then to 100 K, and relaxed it. r²SCAN at 500 eV (PAW, Γ point, dipole correction) then relaxed it for up to 12 steps, towards 0.12 eV/Å. Atoms tagged 0 stayed where the potentials put them, and those tagged 2 moved as one body. The undoped stacks' and crystalline oxides' values were calculated beforehand in the DFT code, with the same PAW files. A threshold shift is the vacuum step of a blank, which is the same stack with a layer of HfO₂, less this stack's.", "check_against_measurements": "This method missed its check: for six elements, differences between mean shifts were 0.32 V off, where 0.25 was allowed and predicting no change gives 0.44. That supports a large change's direction, and not its size. The other quantities are unchecked. No measured shift was compared for Lu. Measured with Y alone, in other stacks: −0.14 V for 0.1 nm of its oxide, and −0.22 V for 0.7 nm (Zheng et al., IEEE Transactions on Electron Devices, 2022).", "limits": "There is no silicon channel, gate metal or fixed charge, and the layer was put at the interface by hand. The potentials have no explicit long-range electrostatics. PET-MAD's energies favour large dipoles more than r²SCAN's do, so it probably exaggerates differences between layers. The slab's free faces can set its gap. The melt's height is fixed by an assumed volume for each oxide, which the added thickness mostly repeats.", "note": "This is one small glass. Its step scatters from glass to glass by 0.6 to 1.2 V, depending on the layer, so only the mean of many is a prediction. A state's shares are as the DFT code divides it among the atoms, and another division would give other shares.", "zero_of_the_shifts": "The blank only adds HfO₂ to HfO₂, which should shift nothing, yet its vacuum step lies 0.26 ± 0.05 V from that of the stack with no layer, for an unknown cause. So the zero of these shifts is unsure by about that much, and those from the blank were mostly more negative than the measured ones.", "threshold_shift_of_all_cells_V": {"mean": -0.288, "standard_error": 0.077, "cells": 128, "mean_from_the_stack_with_no_layer": -0.024}, "r2SCAN": {"vacuum_step_hafnia_less_silica_eV": -1.047, "slab_gap_eV": 4.256, "highest_filled_state_shares": {"O": 0.92, "Si": 0.0, "Hf": 0.02, "Y": 0.03, "Lu": 0.04}, "lowest_empty_state_shares": {"O": 0.4, "Si": 0.0, "Hf": 0.6, "Y": 0.0, "Lu": 0.0}, "threshold_shift_V": -0.23, "largest_force_left_eV_per_angstrom": 0.077, "dopants": {"Lu": {"effective_coordination_number": 5.85, "oxygen_bond_angstrom": 2.269, "share_of_its_oxygens_on_Si": 0.25, "share_of_its_oxygens_on_Hf": 0.58}, "Y": {"effective_coordination_number": 5.66, "oxygen_bond_angstrom": 2.277, "share_of_its_oxygens_on_Si": 0.19, "share_of_its_oxygens_on_Hf": 0.73}}, "Si_O_Si_bridges": 45, "oxygens_on_one_Si": 6, "O_O_bonds": 0}, "structure_from_the_learned_potentials": {"cell_angstrom": [10.5, 10.5, 29.0], "elements": "O O O O O O Si O Si Si Si O O O O O Si Si Si O O O O O O Si Si Si O O O Si O O O O Si O O O O Si O O O O Si Si O O Si Si O O Si O O O O O Si Si Si Si O O O Si O O O Si O O Hf O O Hf Hf Hf O O O Hf O O O O Hf O O O Hf O O Hf O O O O Hf O Hf O O Hf O O O O O O Hf Hf Hf O Hf Hf O O O Hf Hf O Hf O O O Hf O Hf O O O O O O O O Hf Hf O O Hf Y Lu O O O Y O Y O O O O Y O Y Lu O O O Y", "tags": "01000110010010111010110110011101111010000110111101110000110000011010101022221112112112212212212122211122122221112211111112221112121121212122221111111111111111111111", "positions_angstrom": [[2.609, 7.785, 8.247], [7.5, 4.719, 11.698], [5.663, 5.964, 8.464], [4.306, 8.141, 6.299], [8.296, 1.01, 6.136], [7.26, 8.067, 12.4], [9.161, 0.979, 12.314], [8.242, 5.737, 7.459], [5.286, 4.387, 8.398], [0.168, 5.594, 12.834], [10.488, 8.053, 6.413], [6.395, 3.799, 7.388], [3.351, 3.147, 11.467], [2.153, 3.563, 5.679], [5.341, 3.776, 9.868], [1.205, 9.894, 9.391], [2.358, 4.414, 11.413], [8.825, 5.439, 5.973], [1.3, 8.288, 9.073], [3.838, 4.085, 7.736], [4.728, 1.244, 10.107], [3.097, 5.847, 11.619], [0.274, 1.742, 5.969], [8.51, 2.449, 12.085], [2.966, 0.358, 13.416], [6.728, 1.001, 6.466], [0.624, 3.317, 6.213], [3.912, 9.578, 13.34], [7.859, 6.515, 9.758], [9.716, 0.337, 10.915], [6.477, 1.127, 8.094], [5.722, 0.242, 9.279], [6.278, 0.718, 15.778], [6.663, 10.008, 10.414], [5.84, 2.634, 12.137], [6.797, 8.0, 7.483], [0.375, 3.637, 9.349], [1.538, 8.068, 5.895], [9.853, 0.628, 8.163], [2.889, 5.972, 6.224], [6.051, 10.086, 6.042], [2.282, 7.249, 11.879], [0.671, 2.105, 9.82], [4.785, 4.361, 5.319], [3.233, 8.4, 12.415], [1.557, 4.513, 10.019], [4.801, 2.657, 10.899], [0.114, 0.594, 9.585], [9.567, 6.902, 5.675], [9.418, 4.237, 9.794], [6.78, 9.536, 12.024], [8.584, 5.367, 10.659], [9.976, 4.324, 5.643], [4.895, 9.647, 8.363], [7.15, 6.618, 8.276], [6.222, 2.207, 5.482], [1.166, 4.296, 12.572], [1.431, 7.62, 10.546], [7.487, 4.775, 5.21], [0.604, 3.731, 7.767], [3.409, 4.463, 6.202], [5.507, 8.925, 7.045], [6.265, 3.812, 5.768], [7.248, 3.355, 12.585], [1.213, 6.841, 13.08], [0.049, 7.833, 8.065], [10.136, 1.017, 13.587], [2.859, 7.511, 6.663], [9.722, 6.052, 11.608], [9.984, 9.557, 6.064], [7.906, 0.022, 12.809], [9.77, 0.587, 6.556], [8.868, 3.708, 21.776], [1.875, 8.959, 21.783], [7.119, 10.372, 22.262], [3.619, 1.313, 23.79], [0.082, 4.624, 19.998], [3.277, 0.883, 18.182], [2.023, 3.537, 19.655], [5.37, 2.46, 23.364], [0.547, 0.252, 16.035], [3.211, 3.487, 14.864], [3.624, 9.004, 23.741], [10.36, 1.632, 17.283], [5.194, 10.49, 18.083], [1.872, 6.237, 21.974], [7.121, 6.563, 23.786], [1.585, 6.775, 19.373], [7.12, 5.122, 22.26], [1.871, 3.709, 21.779], [0.456, 3.154, 16.044], [5.374, 3.706, 21.777], [3.62, 10.372, 22.265], [0.146, 8.355, 18.27], [8.87, 8.957, 21.78], [7.044, 6.26, 17.957], [0.122, 6.563, 23.788], [5.369, 0.985, 21.976], [7.121, 1.314, 23.786], [5.662, 2.933, 17.507], [10.311, 6.262, 18.498], [9.275, 1.997, 18.952], [8.87, 2.46, 23.361], [3.622, 3.755, 23.735], [2.194, 4.564, 17.955], [1.873, 7.708, 23.366], [1.871, 0.987, 21.975], [0.12, 1.315, 23.788], [3.622, 6.561, 23.786], [5.226, 5.404, 18.147], [3.431, 1.279, 16.276], [3.595, 4.881, 20.139], [0.121, 10.374, 22.264], [3.621, 5.122, 22.26], [9.02, 9.259, 19.322], [8.537, 7.275, 19.01], [5.358, 3.734, 19.452], [3.381, 6.238, 18.392], [7.033, 5.06, 20.032], [1.475, 1.891, 18.575], [7.115, 3.557, 14.188], [5.371, 7.709, 23.362], [1.871, 2.46, 23.364], [0.12, 9.005, 23.739], [5.285, 9.138, 19.608], [3.549, 10.22, 20.125], [7.475, 6.002, 16.05], [8.87, 0.984, 21.973], [1.854, 8.789, 19.63], [5.369, 8.957, 21.777], [5.568, 9.415, 16.189], [7.165, 9.98, 20.002], [5.371, 6.234, 21.971], [2.4, 9.588, 17.87], [7.118, 9.006, 23.736], [3.763, 2.425, 19.519], [7.121, 3.756, 23.738], [3.833, 7.758, 19.625], [0.118, 3.756, 23.735], [0.12, 5.124, 22.261], [8.871, 7.709, 23.365], [8.872, 6.236, 21.974], [0.2, 10.007, 20.168], [8.622, 3.648, 19.742], [1.042, 8.462, 16.243], [5.066, 2.554, 15.519], [4.159, 9.006, 14.859], [7.18, 8.81, 15.333], [8.772, 10.231, 17.599], [7.14, 1.288, 17.972], [9.752, 5.357, 14.117], [1.873, 4.911, 15.795], [6.018, 8.071, 17.919], [5.344, 9.932, 12.668], [0.154, 6.206, 16.601], [8.728, 4.767, 18.016], [1.796, 1.648, 14.609], [6.913, 2.506, 19.801], [8.198, 7.271, 14.236], [8.755, 10.405, 15.177], [9.797, 8.555, 14.894], [2.807, 6.832, 16.585], [8.588, 2.025, 16.322], [8.777, 4.151, 15.722]]}, "structure_after_r2SCAN": {"cell_angstrom": [10.5, 10.5, 29.0], "elements": "O O O O O O Si O Si Si Si O O O O O Si Si Si O O O O O O Si Si Si O O O Si O O O O Si O O O O Si O O O O Si Si O O Si Si O O Si O O O O O Si Si Si Si O O O Si O O O Si O O Hf O O Hf Hf Hf O O O Hf O O O O Hf O O O Hf O O Hf O O O O Hf O Hf O O Hf O O O O O O Hf Hf Hf O Hf Hf O O O Hf Hf O Hf O O O Hf O Hf O O O O O O O O Hf Hf O O Hf Y Lu O O O Y O Y O O O O Y O Y Lu O O O Y", "tags": "01000110010010111010110110011101111010000110111101110000110000011010101022221112112112212212212122211122122221112211111112221112121121212122221111111111111111111111", "positions_angstrom": [[2.609, 7.785, 8.247], [7.497, 4.742, 11.611], [5.663, 5.964, 8.464], [4.306, 8.141, 6.299], [8.296, 1.01, 6.136], [7.224, 8.053, 12.201], [9.123, 0.986, 12.156], [8.242, 5.737, 7.459], [5.286, 4.387, 8.398], [0.178, 5.618, 12.697], [10.488, 8.053, 6.413], [6.395, 3.799, 7.388], [3.294, 3.097, 11.378], [2.153, 3.563, 5.679], [5.338, 3.754, 9.853], [1.25, 9.901, 9.352], [2.357, 4.398, 11.344], [8.825, 5.439, 5.973], [1.299, 8.293, 9.053], [3.838, 4.085, 7.736], [4.691, 1.22, 10.066], [3.129, 5.813, 11.526], [0.274, 1.742, 5.969], [8.415, 2.412, 11.844], [2.892, 0.355, 13.07], [6.728, 1.001, 6.466], [0.624, 3.317, 6.213], [3.878, 9.613, 13.112], [7.87, 6.548, 9.731], [9.7, 0.266, 10.82], [6.477, 1.127, 8.094], [5.715, 0.248, 9.251], [6.323, 0.743, 15.46], [6.708, 10.038, 10.323], [5.777, 2.639, 12.1], [6.797, 8.0, 7.483], [0.36, 3.623, 9.336], [1.538, 8.068, 5.895], [9.853, 0.628, 8.163], [2.889, 5.972, 6.224], [6.051, 10.086, 6.042], [2.322, 7.219, 11.777], [0.668, 2.1, 9.826], [4.785, 4.361, 5.319], [3.307, 8.371, 12.208], [1.535, 4.528, 9.971], [4.756, 2.629, 10.849], [0.145, 0.582, 9.555], [9.567, 6.902, 5.675], [9.395, 4.218, 9.741], [6.777, 9.538, 11.907], [8.594, 5.378, 10.585], [9.976, 4.324, 5.643], [4.895, 9.647, 8.363], [7.15, 6.618, 8.276], [6.222, 2.207, 5.482], [1.158, 4.298, 12.494], [1.398, 7.59, 10.502], [7.487, 4.775, 5.21], [0.604, 3.731, 7.767], [3.409, 4.463, 6.202], [5.507, 8.925, 7.045], [6.265, 3.812, 5.768], [7.224, 3.349, 12.434], [1.27, 6.817, 13.004], [0.049, 7.833, 8.065], [10.115, 1.115, 13.392], [2.859, 7.511, 6.663], [9.759, 6.096, 11.467], [9.984, 9.557, 6.064], [7.899, 0.015, 12.692], [9.77, 0.587, 6.556], [8.887, 3.78, 21.386], [1.894, 9.032, 21.393], [7.138, 10.445, 21.872], [3.638, 1.386, 23.401], [0.112, 4.701, 19.626], [3.293, 0.947, 17.808], [2.046, 3.603, 19.277], [5.389, 2.532, 22.974], [0.6, 0.282, 15.737], [3.233, 3.521, 14.516], [3.643, 9.077, 23.352], [10.392, 1.656, 16.962], [5.208, 10.556, 17.734], [1.89, 6.31, 21.584], [7.14, 6.636, 23.396], [1.616, 6.838, 18.994], [7.139, 5.195, 21.87], [1.89, 3.782, 21.389], [0.484, 3.187, 15.744], [5.392, 3.778, 21.388], [3.639, 10.444, 21.875], [0.17, 8.415, 17.912], [8.889, 9.029, 21.39], [7.057, 6.325, 17.644], [0.141, 6.636, 23.398], [5.388, 1.058, 21.586], [7.14, 1.387, 23.396], [5.709, 2.995, 17.142], [10.341, 6.335, 18.128], [9.306, 2.043, 18.634], [8.888, 2.533, 22.972], [3.641, 3.827, 23.346], [2.223, 4.622, 17.585], [1.892, 7.781, 22.976], [1.89, 1.059, 21.585], [0.139, 1.387, 23.399], [3.641, 6.634, 23.397], [5.242, 5.463, 17.776], [3.484, 1.315, 15.904], [3.615, 4.946, 19.759], [0.139, 10.446, 21.874], [3.64, 5.195, 21.87], [9.044, 9.302, 18.981], [8.56, 7.338, 18.665], [5.375, 3.794, 19.071], [3.408, 6.299, 18.024], [7.053, 5.14, 19.65], [1.506, 1.948, 18.225], [7.125, 3.547, 14.027], [5.39, 7.782, 22.972], [1.89, 2.532, 22.974], [0.139, 9.078, 23.35], [5.294, 9.206, 19.251], [3.562, 10.295, 19.745], [7.476, 6.037, 15.754], [8.889, 1.056, 21.584], [1.874, 8.852, 19.249], [5.388, 9.03, 21.387], [5.551, 9.472, 15.883], [7.182, 10.064, 19.627], [5.39, 6.307, 21.582], [2.44, 9.639, 17.495], [7.137, 9.078, 23.346], [3.792, 2.494, 19.127], [7.14, 3.829, 23.348], [3.847, 7.832, 19.243], [0.136, 3.829, 23.345], [0.139, 5.197, 21.871], [8.89, 7.782, 22.975], [8.89, 6.308, 21.584], [0.226, 10.085, 19.782], [8.654, 3.707, 19.372], [1.108, 8.506, 15.866], [5.122, 2.592, 15.151], [4.056, 9.072, 14.643], [7.149, 8.822, 15.048], [8.777, 10.264, 17.267], [7.162, 1.326, 17.667], [9.707, 5.371, 13.913], [1.904, 4.957, 15.439], [6.026, 8.13, 17.583], [5.345, 9.977, 12.529], [0.194, 6.265, 16.248], [8.762, 4.837, 17.677], [1.805, 1.697, 14.302], [6.937, 2.59, 19.448], [8.208, 7.285, 14.006], [8.723, 10.422, 14.949], [9.803, 8.596, 14.605], [2.846, 6.873, 16.215], [8.612, 2.046, 16.032], [8.785, 4.163, 15.493]]}, "run_times": ["melt and quench of 2 cells with the learned potential PET-MAD, 64 runs (164 atoms): 2,551 to 5,134 s each on 4 vCPUs (AMD EPYC, Intel Xeon).", "r²SCAN relaxation, 128 runs (164 atoms): 140 to 786 s each on 16 vCPUs (AMD EPYC, Intel Xeon).", "HSE06 single point, 4 runs (164 atoms): 558 to 772 s each on 16 vCPUs (AMD EPYC)."]}